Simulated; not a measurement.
{"formula": "PbGa2I2Br2", "space_group": "C2/m", "property": "electric field gradients and quadrupole couplings", "method": {"name": "r²SCAN+rVV10", "program": "dft", "known_error": "In our tests on 74 crystals, 83 quadrupole couplings of various elements lay typically 10% from the measured ones, and within 25% four times in five, though small ones can be far off."}, "notes": ["The gradients are for atoms at rest. Vzz is the tensor's principal value of largest size. A coupling is the size of eQVzz/h, for the isotope's tabulated quadrupole moment Q (Stone, IAEA, INDC(NDS)-0833, 2021).", "Spin–orbit coupling is left out, which can move the gradients at and beside Pb and I. In our tests it moved some heavy elements' by next to nothing, and Bi's in Bi₂Se₃ by over half.", "We haven't compared a gradient at Pb with measurement, so the known error doesn't cover it.", "The remaining notes are on the crystal's structure and ground state.", "Without spin–orbit coupling, the gap in r²SCAN+rVV10 of a halide of Tl or Pb is typically about 10% too narrow.", "With spin–orbit coupling a gap in r²SCAN+rVV10 is usually too narrow, so it needn't be nearer the real one than the gap without."], "structure": {"cell": {"a": 14.865, "b": 4.403, "c": 8.864, "beta": 120.03}, "sites": [["Pb", "2a", 0, 0, 0], ["Ga", "4i", 0.129, 0, 0.5336], ["I", "4i", 0.4519, 0, 0.215], ["Br", "4i", 0.2172, 0, 0.3059]], "relaxed_in": "r²SCAN+rVV10", "starting_structure": "a calculated one from the Alexandria database"}, "values": {"sites": {"Pb": {"Vzz_1e21_V_per_m2": 10.1, "asymmetry": 0.29}, "Ga": {"Vzz_1e21_V_per_m2": -1.88, "asymmetry": 0.32, "isotope": "69Ga", "quadrupole_coupling_size_MHz": 7.78, "highest_NQR_line_MHz": 3.96}, "I": {"Vzz_1e21_V_per_m2": -18.1, "asymmetry": 0.16, "isotope": "127I", "quadrupole_coupling_size_MHz": 301, "highest_NQR_line_MHz": 89.8}, "Br": {"Vzz_1e21_V_per_m2": 9.04, "asymmetry": 0.06, "Vzz_axis": "towards a neighbouring Pb", "isotope": "79Br", "quadrupole_coupling_size_MHz": 67.5, "highest_NQR_line_MHz": 33.8}}}, "ground_state": {"method": "r²SCAN+rVV10", "program": "dft", "energy_above_hull_meV_per_atom": 105, "magnetic_order": "none"}, "notes_on_the_results": {"notes": ["By Löwdin's projections, Br's p orbital along the axis of Vzz holds 1.70 electrons, and the two across it 1.80 each on average. These counts move charge from anions to cations, so they compare only between sites with like neighbours, and to about 0.03 electron. In our tests an imbalance of under 0.2 electron followed the gradient poorly."]}, "run_times": {"this_property": ["r²SCAN+rVV10 single point with electric field gradients (7 atoms, 189 k-points): 36 s on 4 vCPUs (Intel Xeon).", "r²SCAN+rVV10 single point (7 atoms, 189 k-points): 47 s on 4 vCPUs (Intel Xeon).", "Together these used 5.5 vCPU-minutes."]}}